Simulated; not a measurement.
{"formula": "Ni6GeSi", "space_group": "P4/mmm", "property": "relaxed structure and formation energy", "method": {"name": "r²SCAN", "program": "dft", "known_error": "On alloys and other crystals with few anions or none in our tests, it missed measured formation enthalpies by 0.05 eV per atom and volumes by 1.5% on average. Its competing phases and elements may have used any of our builds. Put on one zero, their energies agreed within 0.13 meV per atom in nine of ten, but about one magnetic run in fifty ended in another state."}, "notes": ["A learned potential took the relaxation's first steps, and DFT finished it. No distortion of lower symmetry was looked for, except any that an order of spins or orbitals brings, so the crystal may be unstable against one.", "The hull is built from a list of measured and predicted phases of these elements, in the same method. Most of those were relaxed by a learned potential and then loosely by DFT, which in a few left the potential's cell as it was.", "In our tests the cohesive energies of 22 transition metals missed by 0.4 eV per atom on average, and a compound carries its elements' errors in proportion.", "The states at the Fermi level are averaged over about 0.1 eV.", "A label such as Ni1 counts that element's sites, in the structure's order.", "The formation energy is relative to ferromagnetic fcc Ni, diamond Ge and diamond Si.", "Our list of phases has no other structure of this formula, so none was compared.", "The relaxed crystal is itself among the listed phases, one from the Materials Project."], "structure": {"cell": {"a": 3.499, "c": 6.998}, "sites": [["Ni", "1a", 0, 0, 0], ["Ni", "1b", 0, 0, 0.5], ["Ni", "4i", 0, 0.5, 0.2567], ["Ge", "1c", 0.5, 0.5, 0], ["Si", "1d", 0.5, 0.5, 0.5]], "relaxed_in": "r²SCAN", "before_relaxation": {"source": "a calculated one from the Materials Project", "space_group": "P4/mmm", "cell": {"a": 3.5, "c": 6.989}, "sites": [["Ni", "1a", 0, 0, 0], ["Ni", "1b", 0, 0, 0.5], ["Ni", "4i", 0, 0.5, 0.2568], ["Ge", "1c", 0.5, 0.5, 0], ["Si", "1d", 0.5, 0.5, 0.5]]}}, "values": {"formation_energy_eV_per_atom": -0.34, "energy_above_hull_meV_per_atom": 0, "cohesive_energy_eV_per_atom": 4.9, "band_gap_eV": 0.0, "states_at_fermi_level_per_eV_per_atom": 0.52, "unenhanced_sommerfeld_coefficient_mJ_per_K2_per_mol_of_atoms": 1.23, "density_g_per_cm3": 8.78, "volume_Å3_per_atom": 10.71, "magnetic_order": "none", "dimensions_of_bonding": 3, "is_polar": false, "nearest_neighbours_Å": {"Ni–Ni": 2.44, "Ni–Si": 2.44, "Ni–Ge": 2.47}, "neighbours": {"Ni1": "4 Ge at 2.47 Å and 8 Ni at 2.51 Å [cuboctahedron]", "Ni2": "8 Ni at 2.44 Å and 4 Si at 2.47 Å [cuboctahedron]", "Ni3": "8 Ni (2 at 2.44, 4 at 2.47 and 2 at 2.51 Å), 2 Si at 2.44 Å and 2 Ge at 2.51 Å [cuboctahedron]", "Ge": "12 Ni (4 at 2.47 and 8 at 2.51 Å) [cuboctahedron]", "Si": "12 Ni (8 at 2.44 and 4 at 2.47 Å) [cuboctahedron]"}, "shortest_distances_of_other_pairs_Å": {"Ge–Ge": 3.5, "Si–Si": 3.5, "Ge–Si": 3.5}, "lowest_mixture_of_other_formulas": [{"formula": "Ni3Ge", "space_group": "Pm-3m", "share_of_atoms": 0.5, "formation_energy_eV_per_atom": -0.244, "structure_is_from": "the Materials Project"}, {"formula": "Ni3Si", "space_group": "Pm-3m", "share_of_atoms": 0.5, "formation_energy_eV_per_atom": -0.437, "structure_is_from": "the Materials Project"}], "energy_above_that_mixture_meV_per_atom": 0}, "notes_on_the_results": {"notes": ["No lower state came from starting with parallel spins."]}, "run_times": {"relaxation_and_ground_state": ["The learned potential PET-OMat, first guess at the structure, which DFT may not use (8 atoms): 9 s on 4 vCPUs (AMD EPYC).", "r²SCAN single point, 5 runs (8 atoms): from 6 s (100 k-points, spin-polarised) to 15 s (384 k-points, spin-polarised, light settings) on 4 vCPUs (Intel Xeon), summing to 41 s.", "r²SCAN relaxation (8 atoms, 432 k-points, 5 steps): 15 s on 4 vCPUs (Intel Xeon Platinum 8488C).", "r²SCAN single point with band energies (8 atoms, 512 k-points, bands at 242 k-points): 19 s on 4 vCPUs (Intel Xeon Platinum 8488C).", "Together these used 5.6 vCPU-minutes."]}}